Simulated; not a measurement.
{"fragment": "Rh(Me-amd)(CO)2", "formula": "RhC6H9N2O2", "covered_by": "NH*, 9 in the cell, or 5.7 a nm²", "abbreviations": {"Me-amd": "N,N'-dimethylacetamidinate, C4H9N2"}, "face": "Rh(111)", "about": "Part of a network of reactions for the thermal atomic layer deposition of Rh on itself. The slab was cut from the crystal at rev-vdW-DF2's lattice (a = 3.811 Å), and is 6.6 Å thick, with its lowest 50% of atoms held. In rev-vdW-DF2's tests of this slab with Cl, CO and an adatom, a finer k-mesh than the energies' moved an energy of adsorption by up to 0.01 eV (0.6%), a wider cell (where the site was the same) by 0.04 eV (2.1%), and more held layers by 0.06 eV (3.0%), where the percentages are of those energies' mean size. The clean slab has no moment in rev-vdW-DF2, but r²SCAN+rVV10 has a magnetic state that is 3 meV an atom lower, which isn't used.", "method": "Plane-wave PAW DFT in our DFT code. rev-vdW-DF2 made the structures and vibrations, from starts that learned potentials proposed, and r²SCAN+rVV10, optB88-vdW and RPBE are single points on those structures. optB88-vdW is close kin to rev-vdW-DF2, so their agreement shows little. RPBE has no dispersion, so it binds large fragments too weakly, to the slab and to each other. A star marks what is adsorbed. Energies are electronic, with no zero-point energy unless they say so. PET-MAD ran with D3 dispersion. The slab is Rh100, with its lowest 50 atoms held, in a cell of 1.57 nm² by 25 Å, with a dipole correction. Its k-mesh is 2×2 shifted for structures and 3×3 for energies, which are extrapolated from a Gaussian smearing of 0.2 eV. Each energy had a search for lower electronic states. rev-vdW-DF2's also tested for a magnet, and the other methods have spin only where it found one. In a bond or a structure the slab's atoms are marked (s) and the layer's (l), and z is from the slab's highest atom under the layer alone. Atoms count as bonded within 1.22 times the sum of their covalent radii plus 0.1 Å, and hollows of different stacking aren't told apart. Wavenumbers are with the slab held still, so by the reduced mass the stretch of a bond to one of its atoms is too low, by up to about half where that atom is much the lighter. The layer is held still too, so the stretch of a heavy atom's bond to one of its light atoms can be several times too low. The layer's copies are spectators, and whatever the equation names is added to them. Every structure has that same count, which stay whole on the slab but are arranged anew, and its energy is taken against the layer alone, as its own search arranged it, which needn't be the lowest way. What is added can squeeze the spectators into the rest of a small cell, which can cost more than on a wide face at this coverage. Only a metal atom that is added, bare or in a complex, may bond to spectators, and not if one of its ligands is their like. Any other bond to one counts as another species, and so as another step. Whether such a layer would form, or last at a process's temperature, isn't tested here.", "the_layer_alone_in_rev-vdW-DF2": {"copies_by_their_bonds": {"N to 3 Rh": 9}}, "known_errors": ["Against 9 binding energies of H, O and small molecules on Ru, Rh and Ir, derived from measurements, the mean absolute error was 0.33 eV (29% of the mean size) in rev-vdW-DF2, 0.49 (43%) in r²SCAN+rVV10, 0.33 (29%) in optB88-vdW and 0.29 (25%) in RPBE. In rev-vdW-DF2, all of them were too strong. RPBE's error is mostly that of NH₃ and two alkanes, which it binds too weakly or not at all. In rev-vdW-DF2, 7 differences between them of over 0.2 eV (0.61 on average) were 25% off, and 100% had the right sign. So rev-vdW-DF2 missed our pass mark (0.2 eV and 25%, with differences under 50% off and 85% right in sign). Trends between faces are barely tested. No measured case had a halogen, a precursor or a large ligand, or was on Mo or a compound.", "In all 26 whole reactions that were checked against tabulated enthalpies (of metal halides, carbonyls and RuO₄), all four methods put the way from the gaseous precursor to the film too far uphill, by a mean 1.6 to 1.9 eV a molecule (47% to 57% of the mean size). Their spread doesn't show this error, and how it's shared among the steps is unknown.", "That check is of clean faces. Among spectators only two values were checked, water's binding among O on Ru and CO's barrier to burning among O on Rh (with 0.44 of a layer, against the measured 0.5), and the mean absolute error was 0.18 eV (20% of the mean size) in rev-vdW-DF2, 0.33 (37%) in r²SCAN+rVV10, 0.18 (21%) in optB88-vdW and 0.27 (30%) in RPBE. These are too few for a pass.", "A lower arrangement may exist. A fragment that is no step's reactant has seldom had such a start.", "Of 161 random states and tops on covered faces, a search twice as long from another seed found one lower by over 0.1 eV for 29 (18%), by 1.12 eV at most, and only a higher one for 25. It found one for 1 of the 2 that had none.", "In 14 random cases with no spin in the narrower cells, VASP's r²SCAN+rVV10 gave the saddles' heights over their two ends within 0.008 eV of this program's on average (1.0% of their mean size), and 0.04 eV at worst."], "search": "The learned potential PET-MAD relaxed 56 starts, and then 48 changes to the lowest. The starts brought the free molecule down onto the layer or into a hole in it, or took its poses from the clean face, so a lower form may lie behind a barrier. Another learned potential relaxed the lowest again. DFT relaxed 5 of the proposed structures.", "reaction": "Rh(Me-amd)(CO)2(g) → Rh(Me-amd)(CO)2*", "its_energy_eV": {"covered": {"rev-vdW-DF2": -2.35, "r²SCAN+rVV10": -2.86, "optB88-vdW": -2.4, "RPBE": -0.26, "range": "2.60 eV, 132% of their mean size (0.51 eV without RPBE)", "signs": "agree"}, "clean": {"rev-vdW-DF2": -3.56, "r²SCAN+rVV10": -4.22, "optB88-vdW": -3.51, "RPBE": -0.97}}, "rise_from_the_clean_face_eV": {"rev-vdW-DF2": 1.2, "r²SCAN+rVV10": 1.37, "optB88-vdW": 1.11, "RPBE": 0.71, "range": "0.66 eV, 60% of their mean size (0.26 eV without RPBE)", "signs": "agree"}, "entrance": "PET-MAD pressed the molecule through the layer onto the slab and lifted it off in several ways, and DFT relaxed only the highest point of the lowest one or two, with the height of its centre held and springs that keep its bonds from stretching far, which can raise it. A point whose layer then moved by over 0.8 Å is passed over, so the easiest way in may be lower. It lay 3.0 Å from the slab, and at -0.72 eV against the free molecule in rev-vdW-DF2. So no clear barrier over the gas was seen, but the potential may hide one further in.", "in_rev-vdW-DF2": {"bonded": "Rh to 3 Rh; C to 1 Rh (×2)", "bonded_on_the_clean_face": "Rh to 3 Rh; N to 1 Rh; C to 3 Rh; C to 1 Rh", "bonds_to_the_slab_Å": {"Rh1–Rh(s)": [2.6, 2.67, 2.77], "C17–Rh(s)": [1.93], "C19–Rh(s)": [1.92]}, "own_bonds_Å": {"Rh1–N6": 2.1, "C2–N6": 1.45, "Rh1–C7": 2.54, "N6–C7": 1.35, "C7–C8": 1.5, "Rh1–N12": 2.1, "C7–N12": 1.32, "N12–C13": 1.44, "Rh1–C17": 2.03, "C17–O18": 1.19, "Rh1–C19": 2.03, "C19–O20": 1.19}, "bader_charge_e": -0.38, "bader_charges_e": {"Rh1": 0.57, "C2": 0.35, "N6": -1.07, "C7": 1.02, "C8": 0.01, "N12": -1.12, "C13": 0.36, "C17": 0.81, "O18": -1.13, "C19": 0.8, "O20": -1.13}, "work_function_eV": {"the_layer_alone": 3.68, "with_it": 3.43}, "wavenumbers_cm-1": "35 52 65 66 80 92 95 108 115 137 153 157 182 202 222 233 242 258 329 370 391 409 430 456 476 505 530 546 564 777 913 1005 1041 1080 1095 1111 1134 1180 1343 1368 1387 1413 1418 1421 1430 1443 1452 1466 1549 1746 1765 2886 2892 2937 2938 2953 2960 2984 3009 3051", "to_the_nearest_spectators_Å": ["N6–H(l) 2.20", "O18–H(l) 2.81", "H15–H(l) 2.95"], "structure_Å": "Rh1 0.00 0.00 2.08; C2 -0.63 2.53 4.02; H3 -1.23 3.05 3.26; H4 -1.33 1.98 4.68; H5 -0.10 3.28 4.63; N6 0.31 1.65 3.34; C7 1.33 1.04 3.98; C8 1.89 1.50 5.29; H9 1.99 2.60 5.30; H10 1.21 1.23 6.11; H11 2.87 1.06 5.49; N12 1.72 -0.02 3.28; C13 2.76 -0.95 3.62; H14 2.34 -1.87 4.06; H15 3.31 -1.23 2.70; H16 3.48 -0.53 4.34; C17 -2.00 0.33 1.91; O18 -2.79 0.41 2.79; C19 -0.20 -2.02 1.99; O20 -0.26 -2.75 2.93; Rh(s) 1.15 0.40 -0.22; Rh(s) -0.20 -1.89 0.07; Rh(s) -1.64 0.44 0.02; H(l) 1.08 3.29 2.10; H(l) -5.45 -0.25 2.20; H(l) 5.01 1.13 2.20"}, "notes_on_the_results": {"doubts": ["Rh(Me-amd)(CO)2* on the clean face has a ligand that touches its Rh only by another atom than the usual C, which is 2.60 Å away."]}, "run_times": ["a search for a fragment's layers with the learned potential PET-MAD (162 atoms): 2,649 s on 16 vCPUs (AMD EPYC).", "anneals by molecular dynamics, and relaxations with a learned potential, and not DFT (118 atoms): 111 s on one shared H100.", "relaxations with a learned potential, and not DFT, 2 runs (118 to 138 atoms): 1 s each on one shared H100.", "rev-vdW-DF2 relaxation of a slab in our DFT code, 9 runs (118 to 138 atoms): 83 to 2,670 s each on 16 vCPUs (AMD EPYC, Intel Xeon).", "rev-vdW-DF2 single point on a slab in our DFT code, with a search for lower electronic states, 7 runs (118 to 138 atoms): 56 to 2,396 s each on 16 vCPUs (AMD EPYC, Intel Xeon).", "a search for a fragment's poses with the learned potential PET-MAD (120 atoms): 2,304 s on 16 vCPUs (AMD EPYC).", "a search for a fragment's poses among spectators with the learned potential PET-MAD (138 atoms): 1,703 s on 16 vCPUs (AMD EPYC).", "r²SCAN+rVV10 single point on a slab in our DFT code, with a search for lower electronic states, 4 runs (118 to 138 atoms): 341 to 830 s each on 16 vCPUs (AMD EPYC, Intel Xeon).", "optB88-vdW single point on a slab in our DFT code, with a search for lower electronic states, 4 runs (118 to 138 atoms): 131 to 355 s each on 16 vCPUs (AMD EPYC, Intel Xeon).", "RPBE single point on a slab in our DFT code, with a search for lower electronic states, 4 runs (118 to 138 atoms): 106 to 457 s each on 16 vCPUs (AMD EPYC, Intel Xeon).", "rev-vdW-DF2 force constants of an adsorbate by finite differences in our DFT code, 4 runs (138 atoms): 1,227 to 5,410 s each on 16 vCPUs (AMD EPYC, Intel Xeon).", "rev-vdW-DF2 relaxation with a molecule's height held in our DFT code, with the learned potential PET-MAD choosing the steps (138 atoms): 795 s on 16 vCPUs (Intel Xeon)."]}